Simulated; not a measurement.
{"formula": "CoBe4Ga", "space_group": "F-43m", "property": "relaxed structure and formation energy", "method": {"name": "r²SCAN", "program": "dft", "known_error": "On alloys and other crystals with few anions or none in our tests, it missed measured formation enthalpies by 0.05 eV per atom and volumes by 1.5% on average. Its competing phases and elements may have used any of our builds. Put on one zero, their energies agreed within 0.13 meV per atom in nine of ten, but about one magnetic run in fifty ended in another state."}, "notes": ["A learned potential took the relaxation's first steps, and DFT finished it. No distortion of lower symmetry was looked for, except any that an order of spins or orbitals brings, so the crystal may be unstable against one.", "The hull is built from a list of measured and predicted phases of these elements, in the same method. Most of those were relaxed by a learned potential and then loosely by DFT, which in a few left the potential's cell as it was.", "In our tests the cohesive energies of 22 transition metals missed by 0.4 eV per atom on average, and a compound carries its elements' errors in proportion.", "The formation energy is relative to ferromagnetic fcc Co (lower in r²SCAN than its usual form), hcp Be and α-Ga.", "Our list of phases has no other structure of this formula, so none was compared.", "r²SCAN puts the magnetic metals Cr, Fe and Co too low in energy beside many of their compounds, so one that has been made can seem unstable, most of all where that element is among its competing phases. In our tests, the formation energies of CoSb, Co₂P, Zr₂Co, HfCo₂, FeGe, FeSi and Cr₃Si lay about 0.1 to 0.2 eV per atom above measured ones, but those of Pt's alloys with Cr or Fe (CrPt₃, FePt, FePt₃ and Fe₃Pt) lay about as far below.", "In an intermetallic compound, boride, carbide or silicide of a transition metal, the gap in r²SCAN can be too wide as well as too narrow."], "caution": "Some of these results are doubtful; see the notes after them.", "structure": {"cell": {"a": 5.946}, "sites": [["Co", "4a", 0, 0, 0], ["Be", "16e", 0.626, 0.626, 0.626], ["Ga", "4c", 0.25, 0.25, 0.25]], "relaxed_in": "r²SCAN", "before_relaxation": {"source": "a calculated one from the Open Quantum Materials Database", "space_group": "F-43m", "cell": {"a": 5.98}, "sites": [["Co", "4a", 0, 0, 0], ["Be", "16e", 0.6261, 0.6261, 0.6261], ["Ga", "4c", 0.25, 0.25, 0.25]]}}, "values": {"formation_energy_eV_per_atom": -0.188, "energy_above_hull_meV_per_atom": 0, "cohesive_energy_eV_per_atom": 3.98, "band_gap_eV": 0.06, "gap_is_direct": false, "least_direct_gap_eV": 0.78, "density_g_per_cm3": 5.2, "volume_Å3_per_atom": 8.76, "magnetic_order": "none", "dimensions_of_bonding": 3, "is_polar": false, "nearest_neighbours_Å": {"Be–Be": 2.08, "Co–Be": 2.46, "Be–Ga": 2.47}, "neighbours": {"Co": "12 Be at 2.46 Å and 4 Ga at 2.57 Å", "Be": "6 Be (3 at 2.08 and 3 at 2.12 Å), 3 Co at 2.46 Å and 3 Ga at 2.47 Å [icosahedron]", "Ga": "12 Be at 2.47 Å and 4 Co at 2.57 Å"}, "lowest_mixture_of_other_formulas": [{"formula": "Co2Be11", "space_group": "I-43m", "share_of_atoms": 0.433, "formation_energy_eV_per_atom": -0.141, "structure_is_by_analogy": true}, {"formula": "CoBe3", "space_group": "I4/mmm", "share_of_atoms": 0.4, "formation_energy_eV_per_atom": -0.224, "structure_is_from": "the Materials Project"}, {"formula": "Ga", "share_of_atoms": 0.167}], "energy_above_that_mixture_meV_per_atom": -38}, "notes_on_the_results": {"notes": ["With a gap as narrow as this crystal's, r²SCAN can put the wrong valley lowest, as it does in Ge.", "The relaxed crystal is itself among the listed phases, one from OQMD.", "No lower state came from starting with parallel spins.", "The band gap is indirect, from a point near k = (0.24, 0.24, 0) to X. The least direct gap lies at W. Here k is in the reciprocal axes of the conventional cell."]}, "run_times": {"relaxation_and_ground_state": ["The learned potential PET-OMat, first guess at the structure, which DFT may not use (6 atoms): 12 s on 4 vCPUs (AMD EPYC).", "r²SCAN single point, 6 runs (6 atoms): from 4 s (1,024 k-points) to 7 s (9×9×9 k-mesh, spin-polarised, light settings) on 4 vCPUs, summing to 32 s.", "r²SCAN relaxation (6 atoms, 7×7×7 k-mesh, 6 steps): 8 s on 4 vCPUs (Intel Xeon).", "r²SCAN single point with band energies, 3 runs (6 atoms, 432 k-points): from 5 s (bands at 33 k-points) to 6 s (bands at 56 k-points) on 4 vCPUs (AMD EPYC), summing to 17 s.", "Together these used 4.6 vCPU-minutes."]}}